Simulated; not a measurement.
{"what": "The least recoil energy that knocks WCl off a surface, as in sputtering and in the ion step of plasma atomic layer etching", "surface": "bare W(110), then modified (added Cl: 3 in the cell, or 3.5 per nm²)", "kick": "It's given to the group WCl, led by its W, with ligands that it shared with its neighbours, along the outward normal. All its atoms get the same velocity, whereas a real collision usually hits one. Of a recoil of the W alone, only 84% would be the motion of the group as a whole, so its threshold could be quite different.", "series": "Other records change the material, its ending, the modifier, its coverage, the kicked atoms or the angle.", "method": "Born–Oppenheimer molecular dynamics in plane-wave PAW DFT, with r²SCAN in VASP, a cutoff of 400 eV and no dipole correction. It has a shifted 2×2 mesh, Gaussian smearing of 0.2 eV, whose free energy it follows, and the PAW files Cl and W.", "search": "The kicked atoms are given one common velocity, and the rest start still, at 0 K. Velocity Verlet moves them on VASP's forces, with no thermostat and a time step that keeps each move under about 0.1 Å. As bonds stretch, the electrons are solved again from spin-polarised starts, and a lower state is taken. A trial near the threshold then goes back to about where that state became the lower. The energy that it still gains is added to the outward motion of the kicked atoms and their ligands. A trial ends once the leading atom has turned back, or has come clear, with whatever it carries, by 2.5 Å more than the covalent radii's sum and at least 4 Å, or by 0.8 Å less once it's over the whole slab and pulled by under 0.2 eV/Å. One that does neither in 1.6 ps or 700 steps, or that nears the slab's next image, counts as not leaving. One that is clear counts as leaving if it has energy to spare. That is its kinetic energy along the normal, less the binding that remains and the numerical drift of the total energy, of which a hot molecule, or one with atoms that weren't kicked, is charged only its rise's share. The binding comes from the slab and the fragment calculated apart, each neutral and as it stands. Kicks are tried until one that takes it off and one that doesn't lie within 6%. That assumes that a stronger kick never does less, which can fail where the atom runs into others or can take them with it. Where that seemed likely, a weaker kick was tried too.", "limits": "This is one site and one direction, and counts only the first flight. What leaves is taken to be neutral, and the electrons stay in their lowest state that was found. Their total spin is free to change, which a real flight may be too quick for, and would then cost more. There are no vibrations, which would spread the threshold, and no spin–orbit coupling, which would lower it for a heavy open-shell atom. It isn't the ion energy at which sputtering begins, since an ion passes on only part of its energy, and that has to be turned outwards.", "check_against_measurements": "Three thresholds in r²SCAN were checked against electron-beam damage. A threshold's largest part is the energy to free an atom, which was checked by 24 elements' cohesive energies, without zero-point or spin–orbit terms. In r²SCAN those are a mean of 0.36 eV (6%) off, and the differences between elements 0.51 eV (25%), of which 94% have the right sign. The three thresholds meet the marks that were set beforehand, but those differences miss theirs, of 20%, so a comparison between elemental solids is rough. W's own cohesive energy is 8.06 eV, 9.4% under the measured one (Kittel, 2005). Its bonds to other elements weren't checked.", "slab": "W₆₀Cl₃, over 85 Å². The slab was cut from the bulk crystal, with 5 atomic layers. The lowest 2 are held at the bulk's places. The modified layer is the lowest, in r²SCAN+rVV10 in our DFT code, of those that learned potentials proposed after 7,889 trial structures. A plasma leaves a layer that is less ordered, and often thicker. Its lattice is r²SCAN+rVV10's, from our DFT code. Its free atoms were relaxed in r²SCAN in VASP, to a largest force of 0.04 eV/Å.", "threshold_in_r²SCAN": {"eV": 12.1, "between_eV": [12.08, 12.74], "found": "where the spare energy vanishes, by interpolation", "the_W_leaves_just_above_it_as": "WCl", "ratio_to_the_frozen_removal_energy": 1.12}, "the_kicked_atoms": {"about": "In r²SCAN, before the kick. Bonds are judged by distance, up to 1.25 times the covalent radii's sum, but none is counted between a compound's cations, and only one for an H on a non-metal. Bader's charges scatter by about 0.1 e between like atoms.", "kicked_mass_Da": 219.3, "depth_of_the_W_under_the_highest_atom_Å": 1.91, "bonds_to_the_rest_Å": {"W–W": [2.62, 2.68, 2.7, 2.73, 2.77, 2.83, 3.08, 3.16, 3.17, 3.17], "Cl–W": [2.48, 2.62]}, "bonds_within_the_group_Å": {"W–Cl": [2.58]}, "Bader_charges_e": {"the_kicked_W": 0.11, "the_whole_group": -0.49, "mean_of_the_atoms_that_hold_it": {"W": 0.08}}}, "frozen_removal_energy": {"about": "The energy to take the kicked atoms far away with every atom frozen, theirs and the slab's, as single points on the r²SCAN structure. The slab and the free atoms are each neutral, and each the lowest that a few starting spins led to. The other methods start from r²SCAN's electronic states, and only rVV10 has long-range dispersion. Nothing relaxes, so it's more than a desorption energy.", "eV": {"r²SCAN": 10.87, "r²SCAN+rVV10": 11.43, "PBEsol": 12.17, "RPBE": 9.72}, "the_methods": "agree that it costs energy", "spread_eV": 2.46, "spread_%_of_r²SCAN's": 22.6, "moments_in_r²SCAN_μB": {"free WCl": 5, "the slab that is left": 0.27}}, "trials_in_r²SCAN": [{"kick_eV": 12.08, "outcome": "WCl comes clear, but would fall back", "after_fs": 404, "steps_calculated": 110, "highest_rise_of_the_group's_centre_Å": 4.41, "kinetic_energy_along_the_normal_eV": 0.05, "binding_that_remains_eV": 0.17, "spare_eV": -0.06, "gained_by_changes_of_spin_state_eV": 0.04, "drift_of_the_total_energy_%_of_the_kick": -1.1}, {"kick_eV": 12.74, "outcome": "WCl leaves", "after_fs": 289, "steps_calculated": 88, "highest_rise_of_the_group's_centre_Å": 4.74, "kinetic_energy_along_the_normal_eV": 0.76, "binding_that_remains_eV": 0.12, "spare_eV": 0.65, "gained_by_changes_of_spin_state_eV": 0.03, "drift_of_the_total_energy_%_of_the_kick": -0.2}, {"kick_eV": 15.52, "outcome": "WCl leaves", "after_fs": 210, "steps_calculated": 72, "highest_rise_of_the_group's_centre_Å": 5.07, "kinetic_energy_along_the_normal_eV": 3.5, "binding_that_remains_eV": 0.09, "spare_eV": 3.59, "gained_by_changes_of_spin_state_eV": 0.02, "drift_of_the_total_energy_%_of_the_kick": -1.2}], "the_slowest_flight_that_left": {"about": "In r²SCAN, after the kick of 12.74 eV. The rise, the kinetic energy and the pull are along the normal, for the centre of mass of the kicked atoms with any ligands that hung on them, less any that have broken away. Their moment is that within the PAW spheres, which hold only part of it.", "columns": ["fs", "rise_Å", "kinetic_energy_eV", "the_cell's_potential_energy_eV", "pull_back_eV_per_Å", "moment_μB"], "rows": [[16.14, 0.53, 11.38, 1.34, 3.76, 0.0], [33.46, 1.05, 9.55, 2.97, 3.49, 0.0], [52.17, 1.57, 7.51, 4.62, 4.51, 0.0], [71.94, 2.04, 5.67, 6.4, 3.4, 2.47], [94.35, 2.5, 4.16, 7.54, 3.07, 3.18], [124.47, 3.02, 2.72, 9.31, 2.41, 3.6], [159.84, 3.51, 1.72, 9.85, 1.67, 3.64], [208.24, 4.04, 1.07, 10.67, 0.84, 3.92], [261.83, 4.52, 0.81, 10.57, 0.29, 3.85]], "hardest_pull_eV_per_Å": 4.76, "at_a_rise_of_Å": 1.74, "as_WCl_comes_clear": {"angle_from_the_normal_deg": 10, "kinetic_energy_of_its_sideways_motion_eV": 0.02, "kinetic_energy_of_its_rotation_and_vibration_eV": 0.81, "kinetic_energy_of_the_slab_eV": 0.67, "largest_move_of_an_atom_of_the_slab_Å": 0.18}}, "tests_of_the_method": {"The frozen removal energy in r²SCAN on a shifted 4×4 mesh": {"eV": 10.95, "difference_eV": 0.07, "difference_%": 0.7}}, "structure": {"about": "In Å, with atoms counted from 0.", "cell": [[10.485, 0.0, 0.0], [-3.813, 8.088, 0.0], [0.0, 0.0, 24.8]], "symbols": ["W", "W", "W", "W", "W", "W", "W", "W", "W", "W", "W", "W", "W", "W", "W", "W", "W", "W", "W", "W", "W", "W", "W", "W", "W", "W", "W", "W", "W", "W", "W", "W", "W", "W", "W", "W", "W", "W", "W", "W", "W", "W", "W", "W", "W", "W", "W", "W", "W", "W", "W", "W", "W", "W", "W", "W", "W", "W", "W", "W", "Cl", "Cl", "Cl"], "positions": [[-0.477, 4.718, 2.0], [0.0, 7.414, 2.0], [1.43, 0.674, 2.0], [1.906, 3.37, 2.0], [2.383, 6.066, 2.0], [4.289, 2.022, 2.0], [4.766, 4.718, 2.0], [5.242, 7.414, 2.0], [6.672, 0.674, 2.0], [7.149, 3.37, 2.0], [-2.86, 6.066, 2.0], [-0.953, 2.022, 2.0], [0.953, 5.392, 4.235], [5.242, 0.0, 4.235], [2.86, 1.348, 4.235], [3.336, 4.044, 4.235], [3.813, 6.74, 4.235], [5.719, 2.696, 4.235], [6.196, 5.392, 4.235], [0.0, 0.0, 4.235], [8.102, 1.348, 4.235], [-1.906, 4.044, 4.235], [-1.43, 6.74, 4.235], [0.477, 2.696, 4.235], [2.384, 6.064, 6.468], [6.67, 0.677, 6.471], [4.29, 2.023, 6.471], [4.767, 4.718, 6.472], [5.24, 7.415, 6.465], [7.148, 3.369, 6.464], [-2.859, 6.067, 6.468], [1.432, 0.67, 6.466], [-0.951, 2.023, 6.465], [-0.477, 4.718, 6.464], [0.0, 7.412, 6.476], [1.91, 3.368, 6.472], [3.81, 6.739, 8.702], [8.099, 1.359, 8.7], [5.72, 2.698, 8.715], [6.206, 5.381, 8.687], [0.004, -0.011, 8.707], [-1.907, 4.056, 8.693], [-1.425, 6.743, 8.71], [2.846, 1.342, 8.709], [0.476, 2.678, 8.685], [0.96, 5.383, 8.708], [5.26, -0.003, 8.699], [3.333, 4.044, 8.71], [5.238, 7.444, 10.822], [-0.932, 2.012, 10.824], [7.123, 3.43, 10.886], [-2.866, 6.016, 10.88], [1.42, 0.751, 10.879], [-0.479, 4.638, 10.814], [0.012, 7.34, 10.869], [4.314, 2.002, 10.831], [1.955, 3.322, 10.894], [2.319, 6.127, 10.89], [6.709, 0.612, 10.872], [4.765, 4.768, 10.858], [3.004, 4.704, 12.799], [-1.734, 7.381, 12.774], [6.044, 2.046, 12.787]], "held_atoms": [0, 1, 2, 3, 4, 5, 6, 7, 8, 9, 10, 11, 12, 13, 14, 15, 16, 17, 18, 19, 20, 21, 22, 23], "kicked_atoms": [56, 60], "direction_of_the_kick": [0, 0, 1], "moves_of_over_0.2_Å_by_the_end_of_the_trial_at_12.74_eV": {"W 56": [0.26, 0.76, 4.85], "Cl 60": [-1.86, -2.26, 4.15]}}, "run_times": ["r²SCAN relaxation in VASP (63 atoms): 1,300 s on 32 vCPUs (AMD EPYC).", "single point in VASP (r²SCAN), 7 runs (61 to 63 atoms): 238 to 1,056 s each on 32 vCPUs (AMD EPYC, Intel Xeon).", "single points of a free atom or molecule in VASP, in several spin states (r²SCAN), 4 runs (2 atoms): 201 to 330 s each on 16 vCPUs (AMD EPYC, Intel Xeon).", "a leg of a r²SCAN trajectory in VASP, 15 runs (63 atoms): 1,262 to 5,751 s each on 32 vCPUs (AMD EPYC, Intel Xeon).", "single points in VASP (r²SCAN, r²SCAN+rVV10, PBEsol, RPBE), 2 runs (61 to 63 atoms): 432 to 482 s each on 32 vCPUs (Intel Xeon).", "single points of a free atom or molecule in VASP, in several spin states (r²SCAN, r²SCAN+rVV10, PBEsol, RPBE) (2 atoms): 265 s on 16 vCPUs (AMD EPYC).", "r²SCAN single point in VASP, with Bader's charges by critic2 (63 atoms): 235 s on 32 vCPUs (AMD EPYC)."]}